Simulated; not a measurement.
{"formula": "RbLiPtBr6", "space_group": "P312", "property": "refractive index and optical absorption", "method": {"name": "r²SCAN+rVV10 by independent particles, moved to HSE06's gap, without excitons, local fields, phonons or spin–orbit coupling", "program": "dft", "known_error": "In our tests on 54 crystals with direct gaps over 1.2 eV, it missed the refractive index measured below the gap by 3% on average, while Abbe numbers were about a quarter too high, and absorption near the edge was often only half the measured."}, "notes": ["If p, d or f levels of Pt form a band edge, spin–orbit coupling mixes them, which can brighten a weak or forbidden transition, though not one that parity forbids.", "The onsets share the error of HSE06's gap. In our tests on nine compounds of Pd, Pt or Ir without moments, none an oxide, fluoride or chloride, HSE06 missed the measured gap by 0.3 eV on average, either way.", "Coordinates of k are in the reciprocal axes of the conventional cell.", "The remaining notes are on the crystal's structure and ground state.", "In our tests on compounds of Rh, Ir, Pd, Pt or Au with oxygen or a halogen, the gap in r²SCAN+rVV10 was typically 30 to 50% narrower than HSE06's, which may itself be too wide.", "With spin–orbit coupling a gap in r²SCAN+rVV10 is usually too narrow, so it needn't be nearer the real one than the gap without."], "caution": "Some of these results are doubtful; see the notes after them.", "values": {"refractive_index_at_long_wavelengths": 2.01, "electronic_permittivity": 4.04, "refractive_index_at_589_nm": 2.17, "refractive_index_at_589_nm_by_polarisation": {"across c": 2.2, "along c": 2.1}, "birefringence_at_long_wavelengths": 0.062, "birefringence_at_589_nm": 0.107, "abbe_number": 6.2, "onset_of_direct_absorption_at_1_per_μm_eV": 2.86, "onset_above_band_gap_eV": 0.06, "onset_of_direct_absorption_at_10_per_μm_eV": 2.97, "direct_absorption_at_589_nm_per_μm": 0, "efficiency_of_an_ideal_solar_cell_0.5_μm_thick_by_direct_absorption_percent": 6.3}, "structure": {"cell": {"a": 6.658, "c": 7.603}, "sites": [["Rb", "1a", 0, 0, 0], ["Li", "1d", "1/3", "2/3", 0.5], ["Pt", "1f", "2/3", "1/3", 0.5], ["Br", "6l", 0.372, 0.021, 0.6894]], "relaxed_in": "r²SCAN+rVV10", "starting_structure": "a calculated one from the Alexandria database"}, "ground_state": {"method": "r²SCAN+rVV10", "program": "dft", "energy_above_hull_meV_per_atom": 83, "magnetic_order": "none"}, "notes_on_the_results": {"notes": ["Every transition is moved up by 0.88 eV, which makes the least direct gap 2.82 eV, as in HSE06. The band gap in HSE06 is 2.80 eV, and without phonons nothing is absorbed between the two.", "The transition across r²SCAN+rVV10's least direct gap, at a point near k = (0.67, −0.33, 0.13), is weak: its Kane energy 2|p|²/m is 0.02 eV, as a mean over polarisations (0.00 across c and 0.06 along c). The first transition at that point whose mean Kane energy is 1 eV or more lies 2.49 eV higher.", "The polarisations' onsets lie close together: their spread, from where one reaches 1 per μm to where all do, is 0.02 eV.", "Up to 10 eV, the mean ε₂, smoothed by 0.1 eV, has 6 peaks, of which the lowest in energy and the most prominent are 4.1 at 3.2 eV, 5.7 at 4.0 eV, 9.3 at 5.5 eV and 4.8 at 9.5 eV.", "Sunlight (AM1.5G) offers 3.1 mA/cm² above the band gap of 2.80 eV, of which a film 500 nm thick on a mirror, with no reflection at its front, absorbs 2.8. With only the radiative loss of a perfect absorber with that gap, a film's efficiency would be 6.3%.", "Spin–orbit coupling, which is left out, narrows the least direct gap by 0.11 eV, and may move the onsets by as much. The Abbe number would be lower, with the edge so near to blue light."]}, "run_times": {"this_property": ["HSE06 single point with band energies (9 atoms, 48 k-points, bands at 6 k-points): 31 s on 16 vCPUs (Intel Xeon).", "r²SCAN+rVV10 single point with independent-particle optics (9 atoms, 81 k-points, 92 bands, k·p interpolation between the k-points): 28 s on 4 vCPUs (Intel Xeon).", "r²SCAN+rVV10 single point with independent-particle optics (9 atoms, 81 k-points, 1 k-point for the optics, 24 empty bands): 33 s on 4 vCPUs (Intel Xeon).", "Together these used 12 vCPU-minutes."]}}